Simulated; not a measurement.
{"formula": "Y3Si4", "space_group": "Cmcm", "property": "phonon-limited electrical resistivity", "method": {"name": "An attempt at harmonic phonons and their coupling to the electrons by linear response in r²SCAN, without spin–orbit coupling", "program": "dft", "known_error": "In our tests, several metals that have been made had an imaginary phonon in PBEsol, and of the 48 that didn't, three had one in r²SCAN."}, "values": {"resistivity_300K_microohm_cm": null}, "structure": {"cell": {"a": 3.995, "b": 10.528, "c": 13.698}, "sites": [["Y", "4c", 0, 0.024, 0.25], ["Y", "8f", 0, 0.3184, 0.0983], ["Si", "4a", 0, 0, 0], ["Si", "4c", 0, 0.7443, 0.25], ["Si", "8f", 0, 0.3938, 0.6068]], "relaxed_in": "r²SCAN", "starting_structure": "a calculated one, made by putting other elements into a structure from the Materials Project or the Crystallography Open Database and relaxing it with the learned potential PET-OMat"}, "ground_state": {"method": "r²SCAN", "program": "dft", "energy_above_hull_meV_per_atom": 43, "magnetic_order": "none"}, "notes_on_the_results": {"notes": ["No value is given. In r²SCAN it has an imaginary harmonic phonon, of 7.8i meV at q = (0.33, 1, 0) in the reciprocal axes of the cell that is given. The crystal may distort, or be held by its atoms' own motion, or the functional may be wrong. In that phonon, Si has 99% of the atoms' mean square displacement. That displacement is 56% along c and 44% along b. Of the mean square motion between Si and its nearest neighbours (Si), 44% is along the bonds and the rest across them."]}, "run_times": {"this_property": ["r²SCAN single point (14 atoms, 40 k-points): 7 s on 4 vCPUs (AMD EPYC).", "r²SCAN single point (14 atoms, 300 k-points): 6 s on 16 vCPUs (AMD EPYC).", "r²SCAN relaxation (14 atoms, 180 k-points, 4 steps): 14 s on 16 vCPUs (Intel Xeon).", "r²SCAN DFPT electron–phonon coupling with its ground state, Boltzmann resistivity and Eliashberg equations, stopped early after an imaginary phonon (14 atoms, 243 k-points, 9-point q-mesh): 4.6 min on 60 vCPUs (AMD EPYC).", "Together these used 4.7 vCPU-hours."]}}